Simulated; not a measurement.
{"formula": "LiPaZrS4", "space_group": "Imma", "property": "magnetic ground state among collinear orders", "method": {"name": "r²SCAN", "program": "dft", "known_error": "On compounds of Ce, Yb and the actinides in our tests, it told rightly whether a magnet has a net moment or is an antiferromagnet in 29 of 41, and gave moments to 30 of 43 that have no magnetic order. Its competing phases and elements may have used any of our builds. Put on one zero, their energies agreed within 0.13 meV per atom in nine of ten, but about one magnetic run in fifty ended in another state."}, "notes": ["The moments are spins alone, and a site's is that within a sphere whose radius is about 0.4 of its atom's shortest bond.", "The values with spin–orbit coupling rest on a further run, with no atom moved and the spins started along c. All the others leave it out.", "The polarisation is averaged over about 0.1 eV.", "Few compounds of Pa have been made, so a missing competing phase is likelier than usual.", "A partly filled 5f shell has several states in r²SCAN, and a calculation can end in one that is up to 0.1 eV per atom above the lowest, with another gap and another ranking of the magnetic orders.", "The moments on protactinium are the spins alone, without the orbital moment, which opposes the spin and is usually as large or larger. The real moments on protactinium, and their order, may be quite different, or they may vanish.", "r²SCAN can give a metal moments that are too large, or that the real one lacks, and can choose the wrong order."], "caution": "Some of these results are doubtful; see the notes after them.", "structure": {"cell": {"a": 7.438, "b": 8.054, "c": 10.87}, "sites": [["Li", "4e", 0, 0.25, 0.6356], ["Pa", "4a", 0, 0, 0], ["Zr", "4c", 0.25, 0.25, 0.25], ["S", "8h", 0, 0.021, 0.25], ["S", "8i", 0.2469, 0.25, 0.0097]], "relaxed_in": "r²SCAN", "starting_structure": "a calculated one from the Alexandria database"}, "values": {"magnetic_order": "ferromagnetic", "kind_of_order_is_decided_in_this_method": true, "net_moment_μB_per_formula_unit": 1.87, "magnetisation_T": 0.13, "site_moments_μB": {"Pa": 0.9, "Zr": 0.35}, "spin_polarisation_at_fermi_level_percent": 62, "with_spin_orbit": {"sizes_of_spin_moments_μB": {"Pa": 0.8, "Zr": 0.35}, "net_spin_moment_μB_per_formula_unit": 1.76}, "without_it_on_the_same_k_points": {"sizes_of_spin_moments_μB": {"Pa": 0.9, "Zr": 0.35}, "net_spin_moment_μB_per_formula_unit": 1.87}, "list_of_orders": [{"order": "parallel spins", "energy_meV_per_magnetic_atom": 0}, {"order": "spins opposed in half of the Zr–Zr pairs at 3.72 Å, 1/4 of the Pa–Zr pairs at 3.86 Å, half of the Pa–Pa pairs at 4.03 Å and half at 6.59 Å (0.2 μB on Zr)", "energy_meV_per_magnetic_atom": 20}, {"order": "spins opposed in none of the Zr–Zr pairs at 3.72 Å, 1/4 of the Pa–Zr pairs at 3.86 Å, half of the Pa–Pa pairs at 4.03 Å and half at 6.59 Å", "energy_meV_per_magnetic_atom": 23}]}, "ground_state": {"method": "r²SCAN", "program": "dft", "energy_above_hull_meV_per_atom": 49}, "notes_on_the_results": {"notes": ["By their coarse meshes of k-points, the list's energies can be several meV off.", "This is the lowest state found from 12 collinear starts. The list's distances and energies, per Pa or Zr atom, are from rougher runs with fewer k-points, on the structure relaxed from parallel spins. With the two compared states relaxed and with the full k-points, the best other state lies 14.6 meV per Pa or Zr atom higher. The list leaves out further states, from +28 up.", "The best other state, which lay at +20 meV per Pa or Zr atom in the rougher runs, has relaxed into a structure that differs from the ground state's by a strain of up to 1.9% and shifts of up to 0.08 Å. A start with parallel spins that is relaxed from there reaches no clearly lower form.", "It isn't a half-metal: the minority spin has a gap of 2.20 eV, but the Fermi level lies 0.26 eV above it. r²SCAN puts the filled 5f levels of protactinium too high and the empty ones too low, which can close a gap, and then makes its magnetic order and spin polarisation unreliable.", "Spin–orbit coupling takes the ground state's density of states at the Fermi level from 0.46 to 0.61 per eV per atom. So large a change may come from a sharp peak, and is then unreliable."]}}